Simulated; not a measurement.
{"material": "amorphous SiO₂/largely crystalline HfO₂ with an oxide layer of 75% Dy and 25% La", "family": "dipole layers between amorphous silica and largely crystalline hafnia", "design": {"dopant": "La", "codopant": "Dy", "share": 75}, "added_cations_1e14_per_cm2": {"Dy": 5.44, "La": 1.81}, "method": "Learned potentials made this structure. NEP89 quenched the two films, and PET-MAD relaxed them, and then, with every mass set to 25 u, melted the middle of the stack at 5000 K, held it at 3200 K for 4.5 ps, cooled it to 1400 K in 9 ps and then to 100 K, and relaxed it. r²SCAN in our DFT code at 500 eV (PAW, Γ point, dipole correction) then relaxed it for up to 12 steps, towards 0.12 eV/Å. Atoms tagged 0 stayed where the potentials put them, and those tagged 2 moved as one body. The undoped stacks' and crystalline oxides' values were calculated beforehand in our DFT code, with the same PAW files. A threshold shift is the vacuum step of a blank, which is the same stack with a layer of HfO₂, less this stack's. The learned potential is poor for open 4f shells, so it melted Y in place of Dy, and only the DFT relaxation tells the two apart. There Dy is trivalent, with its 4f electrons held in the core, so their levels are left out of the gap.", "check_against_measurements": "This method missed its check: for six elements, differences between mean shifts were 0.32 V off, where 0.25 was allowed and predicting no change gives 0.44. That supports a large change's direction, and not its size. The other quantities are unchecked. Measured with Dy alone, in other stacks: about −0.25 V from a 1 nm cap, of which an unknown share reached the interface (Van Elshocht et al., Journal of Vacuum Science and Technology B 27, 209, 2009).", "limits": "There is no silicon channel, gate metal or fixed charge, and the layer was put at the interface by hand. The potentials have no explicit long-range electrostatics. PET-MAD's energies favour large dipoles more than r²SCAN's do, so it probably exaggerates differences between layers. The slab's free faces can set its gap. The melt's height is fixed by an assumed volume for each oxide, which the added thickness mostly repeats.", "note": "This is one small glass. Its step scatters from glass to glass by 0.6 to 1.2 V, depending on the layer, so only the mean of many is a prediction. A state's shares are as our DFT code divides it among the atoms, and another division would give other shares.", "caution": "Some of these results are doubtful; see the notes after them.", "zero_of_the_shifts": "The blank only adds HfO₂ to HfO₂, which should shift nothing, yet its vacuum step lies 0.26 ± 0.05 V from that of the stack with no layer, for an unknown cause. So the zero of these shifts is unsure by about that much, and those from the blank were mostly more negative than the measured ones.", "threshold_shift_of_all_cells_V": {"mean": -0.403, "standard_error": 0.076, "cells": 128, "mean_from_the_stack_with_no_layer": -0.138}, "r2SCAN": {"vacuum_step_hafnia_less_silica_eV": -2.515, "slab_gap_eV": 3.155, "highest_filled_state_shares": {"O": 0.95, "Si": 0.0, "Hf": 0.01, "La": 0.02, "Dy": 0.01}, "lowest_empty_state_shares": {"O": 0.41, "Si": 0.0, "Hf": 0.58, "La": 0.0, "Dy": 0.0}, "threshold_shift_V": 0.897, "largest_force_left_eV_per_angstrom": 0.059, "dopants": {"Dy": {"effective_coordination_number": 5.37, "oxygen_bond_angstrom": 2.288, "share_of_its_oxygens_on_Si": 0.34, "share_of_its_oxygens_on_Hf": 0.62}, "La": {"effective_coordination_number": 5.49, "oxygen_bond_angstrom": 2.462, "share_of_its_oxygens_on_Si": 0.36, "share_of_its_oxygens_on_Hf": 0.55}}, "Si_O_Si_bridges": 42, "oxygens_on_one_Si": 12, "O_O_bonds": 0}, "structure_from_the_learned_potentials": {"cell_angstrom": [10.5, 10.5, 29.0], "elements": "O O O O Si O Si O O O O O Si O O Si Si Si O Si Si O O O Si O Si O O Si O O O Si O O O O O Si Si O O Si O O O O O Si Si O O O O O O Si Si O Si O O O Si Si O O Si O O Si O O Hf Hf O O O O O O O O O Hf Hf O Hf O Hf Hf Hf Hf O O Hf O Hf O O O O O O O O Hf Hf O Hf Hf Hf O O O Hf O O O O O O Hf O Hf O O O O O O Hf Hf O O O Hf O O O O Hf Hf O La Dy O O Dy O O O O Dy Dy O O Dy O Dy O O La", "tags": "10110000110111101011100100001110110111110001000101110100000011100101001011211212112221121211122221221211121222221122222121121111121221211112221211111111111111111111", "positions_angstrom": [[4.362, 8.761, 9.54], [8.443, 6.073, 7.72], [5.475, 6.236, 17.242], [5.136, 10.107, 11.755], [9.724, 2.888, 8.201], [2.887, 0.908, 7.906], [4.263, 3.494, 6.873], [10.034, 6.24, 5.71], [0.514, 9.383, 10.151], [5.347, 4.7, 19.842], [4.219, 4.968, 6.207], [9.805, 6.598, 10.146], [3.634, 1.709, 9.152], [5.267, 6.305, 10.079], [10.493, 2.519, 11.755], [7.697, 0.242, 5.731], [5.998, 3.276, 20.134], [8.454, 5.959, 6.087], [0.754, 0.175, 12.566], [0.512, 1.766, 13.119], [6.608, 6.08, 10.923], [3.634, 6.554, 8.068], [2.22, 6.694, 5.904], [8.013, 2.928, 11.796], [1.938, 1.7, 6.819], [7.77, 4.581, 5.496], [6.352, 8.117, 5.99], [4.83, 7.526, 5.846], [7.649, 5.229, 9.963], [5.274, 9.992, 10.138], [9.008, 0.366, 11.442], [3.028, 2.708, 6.117], [8.912, 8.762, 8.786], [8.991, 5.586, 9.148], [8.655, 2.882, 7.014], [9.158, 2.016, 9.458], [7.219, 7.424, 11.528], [10.049, 1.927, 14.363], [2.956, 1.578, 10.604], [9.116, 1.99, 11.065], [7.491, 9.409, 8.374], [9.236, 10.458, 5.287], [0.541, 7.594, 7.805], [10.259, 9.785, 11.561], [6.641, 9.567, 5.258], [3.904, 3.24, 8.466], [10.012, 4.357, 8.836], [6.83, 9.721, 9.792], [6.643, 8.289, 7.573], [4.023, 7.165, 9.521], [7.807, 4.335, 12.654], [2.586, 8.762, 12.367], [7.672, 0.173, 7.365], [0.895, 6.51, 12.249], [0.144, 10.117, 7.572], [0.609, 8.67, 5.404], [5.844, 3.1, 6.702], [0.024, 8.908, 8.653], [0.727, 7.261, 6.204], [7.322, 1.73, 5.179], [9.838, 6.754, 11.759], [1.933, 2.446, 13.458], [2.77, 6.887, 10.505], [1.306, 0.767, 5.647], [0.179, 10.134, 5.942], [2.439, 7.216, 12.061], [0.671, 2.4, 7.62], [9.044, 5.499, 12.492], [3.73, 6.478, 6.471], [7.495, 7.1, 5.444], [5.03, 0.87, 9.313], [7.357, 3.101, 6.085], [7.6, 8.314, 19.322], [9.614, 10.318, 18.364], [7.465, 7.042, 23.393], [1.61, 3.549, 19.673], [2.525, 9.445, 19.653], [8.613, 1.793, 23.821], [4.554, 1.467, 17.265], [8.939, 3.544, 22.008], [6.205, 0.69, 14.702], [10.416, 8.728, 20.252], [3.363, 5.289, 23.819], [0.965, 3.54, 21.815], [0.926, 8.792, 23.774], [0.719, 0.142, 19.559], [8.948, 9.404, 16.631], [8.614, 8.791, 23.821], [5.779, 8.075, 18.331], [6.214, 3.545, 21.808], [2.473, 9.664, 16.114], [3.737, 0.624, 18.956], [9.258, 7.056, 19.182], [7.466, 3.543, 23.395], [3.369, 8.796, 23.818], [6.173, 8.794, 23.762], [4.805, 8.795, 22.288], [0.351, 3.519, 18.204], [10.057, 8.793, 22.299], [3.368, 1.793, 23.817], [6.866, 8.75, 16.74], [3.684, 3.543, 22.0], [3.271, 4.334, 15.144], [8.076, 5.582, 18.446], [9.251, 7.375, 17.038], [3.689, 7.043, 22.008], [2.044, 0.553, 17.657], [4.804, 1.795, 22.288], [7.468, 0.041, 23.394], [0.924, 1.794, 23.776], [10.056, 1.794, 22.3], [2.218, 3.541, 23.398], [5.795, 0.063, 16.466], [6.22, 7.136, 14.523], [8.938, 7.046, 22.003], [6.168, 5.294, 23.765], [2.218, 7.043, 23.399], [6.215, 7.041, 21.806], [0.967, 7.046, 21.814], [4.097, 7.335, 19.326], [3.688, 0.045, 22.001], [9.923, 5.276, 20.163], [3.062, 0.51, 14.864], [2.223, 0.042, 23.4], [8.609, 9.94, 14.808], [2.04, 7.471, 19.969], [2.257, 1.639, 19.977], [10.028, 1.72, 20.192], [4.984, 1.997, 20.165], [0.921, 5.297, 23.766], [7.702, 3.976, 14.216], [8.611, 5.295, 23.818], [4.802, 5.292, 22.29], [0.944, 6.99, 16.414], [6.172, 1.796, 23.762], [5.556, 10.042, 19.025], [2.442, 7.854, 15.236], [8.945, 3.798, 18.691], [7.564, 0.709, 17.201], [8.941, 0.043, 22.008], [0.967, 0.042, 21.819], [6.216, 0.042, 21.808], [3.921, 5.419, 18.41], [10.052, 5.296, 22.294], [0.514, 9.076, 16.304], [6.99, 8.944, 13.253], [7.706, 0.239, 19.499], [8.32, 3.532, 16.839], [2.476, 5.41, 19.968], [1.648, 4.718, 13.718], [7.378, 2.703, 19.546], [6.422, 4.999, 12.146], [0.763, 7.082, 18.528], [9.643, 8.379, 12.182], [4.167, 6.466, 15.15], [8.098, 1.958, 15.226], [4.259, 9.152, 16.969], [3.109, 3.552, 18.22], [2.89, 2.499, 16.179], [3.198, 6.202, 13.09], [3.144, 0.358, 12.467], [2.698, 6.173, 17.069], [0.31, 5.619, 15.191], [7.708, 5.759, 15.996]]}, "structure_after_r2SCAN": {"cell_angstrom": [10.5, 10.5, 29.0], "elements": "O O O O Si O Si O O O O O Si O O Si Si Si O Si Si O O O Si O Si O O Si O O O Si O O O O O Si Si O O Si O O O O O Si Si O O O O O O Si Si O Si O O O Si Si O O Si O O Si O O Hf Hf O O O O O O O O O Hf Hf O Hf O Hf Hf Hf Hf O O Hf O Hf O O O O O O O O Hf Hf O Hf Hf Hf O O O Hf O O O O O O Hf O Hf O O O O O O Hf Hf O O O Hf O O O O Hf Hf O La Dy O O Dy O O O O Dy Dy O O Dy O Dy O O La", "tags": "10110000110111101011100100001110110111110001000101110100000011100101001011211212112221121211122221221211121222221122222121121111121221211112221211111111111111111111", "positions_angstrom": [[4.374, 8.743, 9.498], [8.443, 6.073, 7.72], [5.568, 5.965, 16.925], [5.126, 10.049, 11.697], [9.724, 2.888, 8.201], [2.887, 0.908, 7.906], [4.263, 3.494, 6.873], [10.034, 6.24, 5.71], [0.531, 9.325, 10.154], [5.458, 4.429, 19.485], [4.219, 4.968, 6.207], [9.768, 6.562, 10.121], [3.627, 1.717, 9.139], [5.179, 6.245, 10.096], [10.502, 2.421, 11.78], [7.697, 0.242, 5.731], [6.107, 3.004, 19.771], [8.454, 5.959, 6.087], [0.751, 0.046, 12.549], [0.535, 1.614, 13.108], [6.563, 5.981, 10.842], [3.634, 6.554, 8.068], [2.22, 6.694, 5.904], [8.012, 2.837, 11.669], [1.938, 1.7, 6.819], [7.77, 4.581, 5.496], [6.352, 8.117, 5.99], [4.83, 7.526, 5.846], [7.605, 5.134, 9.886], [5.272, 9.979, 10.085], [9.018, 0.282, 11.405], [3.028, 2.708, 6.117], [8.913, 8.772, 8.801], [8.964, 5.555, 9.129], [8.655, 2.882, 7.014], [9.221, 1.95, 9.428], [7.226, 7.323, 11.381], [10.14, 1.776, 14.389], [2.934, 1.589, 10.579], [9.15, 1.895, 11.022], [7.491, 9.409, 8.374], [9.236, 10.458, 5.287], [0.541, 7.594, 7.805], [10.246, 9.684, 11.549], [6.641, 9.567, 5.258], [3.904, 3.24, 8.466], [10.012, 4.357, 8.836], [6.836, 9.732, 9.791], [6.643, 8.289, 7.573], [3.996, 7.159, 9.503], [7.784, 4.226, 12.527], [2.572, 8.671, 12.343], [7.672, 0.173, 7.365], [0.883, 6.42, 12.19], [0.144, 10.117, 7.572], [0.609, 8.67, 5.404], [5.844, 3.1, 6.702], [0.024, 8.908, 8.653], [0.727, 7.261, 6.204], [7.322, 1.73, 5.179], [9.822, 6.665, 11.726], [1.99, 2.243, 13.411], [2.673, 6.92, 10.392], [1.306, 0.767, 5.647], [0.179, 10.134, 5.942], [2.41, 7.144, 11.971], [0.671, 2.4, 7.62], [9.01, 5.407, 12.434], [3.73, 6.478, 6.471], [7.495, 7.1, 5.444], [5.015, 0.865, 9.293], [7.357, 3.101, 6.085], [7.687, 8.069, 18.973], [9.658, 10.093, 18.036], [7.574, 6.77, 23.019], [1.707, 3.285, 19.318], [2.608, 9.157, 19.342], [8.722, 1.521, 23.447], [4.545, 1.199, 16.966], [9.048, 3.272, 21.634], [6.217, 0.495, 14.447], [10.474, 8.475, 19.888], [3.472, 5.017, 23.445], [1.074, 3.268, 21.441], [1.035, 8.52, 23.4], [0.797, -0.125, 19.191], [9.01, 9.182, 16.329], [8.723, 8.519, 23.447], [5.853, 7.815, 17.999], [6.323, 3.273, 21.434], [2.51, 9.402, 15.828], [3.797, 0.343, 18.655], [9.342, 6.799, 18.844], [7.574, 3.271, 23.021], [3.478, 8.524, 23.444], [6.282, 8.522, 23.388], [4.914, 8.523, 21.914], [0.471, 3.247, 17.832], [10.166, 8.521, 21.925], [3.477, 1.521, 23.443], [6.934, 8.528, 16.42], [3.793, 3.271, 21.626], [3.407, 4.118, 14.85], [8.172, 5.307, 18.183], [9.321, 7.123, 16.718], [3.798, 6.771, 21.634], [2.056, 0.236, 17.395], [4.913, 1.523, 21.914], [7.577, -0.231, 23.02], [1.033, 1.522, 23.402], [10.165, 1.522, 21.926], [2.327, 3.269, 23.024], [5.815, -0.17, 16.188], [6.278, 6.944, 14.28], [9.046, 6.774, 21.629], [6.277, 5.022, 23.391], [2.327, 6.771, 23.025], [6.324, 6.769, 21.432], [1.076, 6.774, 21.44], [4.202, 7.057, 18.996], [3.797, -0.227, 21.627], [10.079, 4.994, 19.815], [3.143, 0.289, 14.656], [2.332, -0.23, 23.026], [8.665, 9.853, 14.565], [2.161, 7.178, 19.616], [2.355, 1.38, 19.663], [10.139, 1.495, 19.826], [5.094, 1.727, 19.803], [1.03, 5.025, 23.392], [7.678, 3.782, 14.064], [8.72, 5.023, 23.444], [4.911, 5.02, 21.916], [1.011, 6.726, 16.113], [6.281, 1.524, 23.388], [5.605, 9.753, 18.734], [2.495, 7.595, 14.964], [9.071, 3.514, 18.389], [7.557, 0.489, 16.947], [9.05, -0.229, 21.634], [1.076, -0.23, 21.445], [6.325, -0.23, 21.434], [4.018, 5.138, 18.066], [10.161, 5.024, 21.92], [0.55, 8.822, 15.982], [6.962, 8.834, 13.072], [7.742, -0.027, 19.176], [8.375, 3.266, 16.596], [2.596, 5.131, 19.635], [1.776, 4.51, 13.42], [7.493, 2.419, 19.223], [6.39, 4.886, 12.05], [0.844, 6.806, 18.208], [9.628, 8.282, 12.161], [4.246, 6.24, 14.875], [8.105, 1.745, 15.016], [4.311, 8.878, 16.67], [3.203, 3.29, 17.882], [2.88, 2.286, 15.855], [3.255, 6.059, 12.845], [3.149, 0.267, 12.356], [2.778, 5.93, 16.784], [0.459, 5.314, 14.918], [7.73, 5.537, 15.744]]}, "notes_on_the_results": {"known_limit": "Where our DFT code holds a lanthanide's 4f shell in the core, it uses pslibrary's PAW files with an added f projector. That projector was set by agreement with VASP, so a repeat in VASP isn't wholly independent. "}, "run_times": ["melt and quench of 2 cells with the learned potential PET-MAD, 64 runs (164 atoms): 2,496 to 7,906 s each on 4 vCPUs (AMD EPYC, Intel Xeon).", "r²SCAN relaxation in our DFT code, 128 runs (164 atoms): 144 to 1,318 s each on 16 vCPUs (AMD EPYC, Intel Xeon).", "HSE06 single point in our DFT code, 4 runs (164 atoms): 440 to 667 s each on 16 vCPUs (AMD EPYC)."]}